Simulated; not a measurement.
{"formula": "C12H38B4N2O6", "space_group": "P-1", "property": "band gap", "method": {"name": "HSE06, without phonons or spin–orbit coupling, but for the values that name the coupling", "program": "dft", "known_error": "In our tests on crystals of molecules or rare-gas atoms, HSE06's gap was 2 to 4.6 eV narrower than our G₀W₀'s and 3.8 narrower than one measured band gap, though 0.3 above one edge of absorption."}, "notes": ["Coordinates of k are in the reciprocal axes of the conventional cell."], "values": {"band_gap_eV": 7.19, "gap_type": "indirect, but nearly direct", "valence_top_at": "zone-boundary point k = (0.5, −0.5, 0.5)", "conduction_bottom_at": "zone-boundary point k = (0, 0.5, −0.5)", "least_direct_gap_eV": 7.22, "least_direct_gap_at": "zone-boundary point k = (0, 0.5, −0.5)", "band_gap_with_spin_orbit_eV": 7.19}, "structure": {"cell": {"a": 8.356, "b": 8.286, "c": 8.762, "alpha": 116.97, "beta": 97.39, "gamma": 108.24}, "sites": [["C", "2i", 0.0496, 0.2802, 0.0523], ["C", "2i", 0.1348, 0.7314, 0.991], ["C", "2i", 0.2634, 0.2858, 0.2593], ["C", "2i", 0.29, 0.2494, 0.4115], ["C", "2i", 0.3065, 0.3824, 0.718], ["C", "2i", 0.3108, 0.562, 0.8791], ["H", "2i", 0.0625, 0.1625, 0.9346], ["H", "2i", 0.0692, 0.7178, 0.6422], ["H", "2i", 0.1163, 0.8641, 0.4429], ["H", "2i", 0.1461, 0.4257, 0.0854], ["H", "2i", 0.1714, 0.7458, 0.123], ["H", "2i", 0.1848, 0.1073, 0.3759], ["H", "2i", 0.1961, 0.2463, 0.6869], ["H", "2i", 0.2115, 0.6131, 0.5896], ["H", "2i", 0.2305, 0.8631, 0.9988], ["H", "2i", 0.2945, 0.1831, 0.1469], ["H", "2i", 0.2917, 0.7328, 0.3812], ["H", "2i", 0.2999, 0.0643, 0.8391], ["H", "2i", 0.3536, 0.439, 0.3044], ["H", "2i", 0.3563, 0.5614, 1.0025], ["H", "2i", 0.3626, 0.988, 0.612], ["H", "2i", 0.4061, 0.6994, 0.8952], ["H", "2i", 0.4184, 0.241, 0.4376], ["H", "2i", 0.4308, 0.3664, 0.7465], ["H", "2i", 0.4794, 0.9387, 0.7888], ["B", "2i", 0.2226, 0.8117, 0.4868], ["B", "2i", 0.3402, 0.9397, 0.7368], ["O", "2i", 0.0845, 0.2559, 0.2021], ["O", "2i", 0.1381, 0.5559, 0.8535], ["O", "2i", 0.2868, 0.4089, 0.5685], ["N", "2i", 0.1843, 0.7318, 0.6115]], "relaxed_in": "r²SCAN+rVV10", "starting_structure": "a measured one from the Crystallography Open Database"}, "ground_state": {"method": "r²SCAN+rVV10", "program": "dft", "energy_above_hull_meV_per_atom": 326, "band_gap_eV": 5.97, "magnetic_order": "none"}, "notes_on_the_results": {"notes": ["Spin–orbit coupling doesn't change the gap in r²SCAN on this structure, and so is taken not to change HSE06's.", "The remaining notes are on the crystal's structure and ground state.", "Its volume ends 7% smaller than in the measured structure from which it began. The calculation leaves out thermal and zero-point expansion."]}, "run_times": {"this_property": ["HSE06 single point with band energies (62 atoms, 18 k-points, bands at 7 k-points): 31 s on 16 vCPUs (AMD EPYC).", "r²SCAN single point, 2 runs (62 atoms): 5 s (3×3×3 k-mesh) and 13 s (96 k-points) on 16 vCPUs (AMD EPYC).", "r²SCAN single point with band energies, 3 runs (62 atoms, 3×3×3 k-mesh): from 9 s (bands at 30 k-points) to 28 s (bands at 108 k-points) on 16 vCPUs (AMD EPYC), summing to 48 s.", "r²SCAN+SOC single point with band energies (62 atoms, 3×3×3 k-mesh, with a search for the band edges over many further k-points): 15 s on 16 vCPUs (AMD EPYC).", "Together these used 30 vCPU-minutes.", "Of these, the runs added for a study of the band edges with spin–orbit coupling (methods run: r²SCAN, r²SCAN+SOC) used 22 vCPU-minutes.", "A calculation may also rest on runs that weren't added for it."]}}